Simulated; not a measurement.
{"formula": "Ca4MnN4", "space_group": "P-1", "property": "band gap", "method": {"name": "HSE06, without phonons or spin–orbit coupling", "program": "dft", "known_error": "In our tests on 44 magnetic insulators of 3d metals, HSE06 missed the measured gap, mostly an edge of absorption, by 0.7 eV on average, and was usually too wide."}, "notes": ["Whether the gap is direct is judged in the zone of the magnetic cell, which is twice as large as the crystal's primitive cell and folds its bands.", "HSE06 can hold up moments and open a false gap in a compound that is really a metal, as many with one d electron or a mixed valence are.", "The remaining notes are on the crystal's structure and ground state.", "r²SCAN can choose the wrong magnetic order, or give one to a crystal that really has none."], "caution": "The crystal's structure or ground state is in some doubt; see the notes after the results.", "values": {"band_gap_eV": 1.37, "gap_type": "indirect, but nearly direct", "least_direct_gap_eV": 1.38}, "structure": {"cell": {"a": 5.951, "b": 5.924, "c": 8.658, "alpha": 71.28, "beta": 78.81, "gamma": 68.78}, "sites": [["Ca", "2i", 0.2118, 0.434, 0.3351], ["Ca", "2i", 0.2311, 0.9564, 0.118], ["Ca", "2i", 0.2716, 0.5142, 0.9299], ["Ca", "2i", 0.2739, 0.7845, 0.5233], ["Mn", "2i", 0.2769, 0.1519, 0.7471], ["N", "2i", 0.0261, 0.2943, 0.8886], ["N", "2i", 0.0795, 0.1738, 0.5931], ["N", "2i", 0.4728, 0.3612, 0.6968], ["N", "2i", 0.4937, 0.8361, 0.8472]], "relaxed_in": "r²SCAN", "starting_structure": "a calculated one from the Materials Project"}, "ground_state": {"method": "r²SCAN", "program": "dft", "energy_above_hull_meV_per_atom": 73, "band_gap_eV": 0.34, "magnetic_order": "antiferromagnetic"}, "notes_on_the_results": {"notes": ["The remaining notes are on the crystal's structure and ground state.", "Another structure of this formula, one from the Materials Project in space group Pnma, lies 7 meV per atom below the crystal."]}, "run_times": {"this_property": ["HSE06 single point with band energies (36 atoms, 16 k-points, bands at 5 k-points, spin-polarised): 59 s on 32 vCPUs (AMD EPYC)."]}}